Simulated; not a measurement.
{"formula": "La3PdAg2In3", "space_group": "P-62m", "property": "optical response and colour of a metal", "method": {"name": "r²SCAN", "program": "dft", "known_error": "In our tests on 21 metals, its reflectance near 633 nm missed the measured one by 4 percentage points in the median, but by 19 to 28 in copper, TiN and AuAl₂, and in an earlier test by 38 in VN."}, "notes": ["The spectrum is that of independent particles, without local fields or spin–orbit coupling. The free electrons' damping isn't calculated, but taken as 0.1 eV. The transitions between bands are smeared by 0.1 eV, and their lifetimes, which would smooth peaks and dips, are left out.", "A reflectance is a flat surface's at normal incidence, and the colour is that of its mirror reflection in daylight. They and ε are means over polarisations. The film is free-standing and has that mean ε, and the sunlight is AM1.5G. The sphere is far smaller than the wavelength, and a value for a range is a mean over photon energy. The dip is the lowest clear local minimum from 390 to 750 nm, and its place is only rough.", "r²SCAN puts the filled d bands of Ag too high, so any transitions from them begin too low, in a true metal by some tenths of an eV. r²SCAN misplaces the f levels of La, so the transitions from or to them are unreliable.", "The lowest plasmon is taken as the first energy at which ε₁ rises through zero with an ε₂ under 2, or under 5 if that zero is sharp. The strongest peak of energy loss can lie far higher. Over 8 eV ε₁ often grazes zero, so the plasmon can be many eV wide, and another zero could have counted. Its energy hasn't been tested against measurement."], "values": {"unscreened_plasma_energy_of_free_electrons_eV": 2.93, "least_unscreened_plasma_energy_over_polarisations_eV": 2.51, "polarisation_of_plasmon_and_onset": "along c", "lowest_plasmon_eV": 11.5, "interband_onset_eV": null, "reflectance_percent": {"450 nm": 50, "550 nm": 56, "633 nm": 55, "650 nm": 55}, "permittivity_at_633_nm": {"ε1": -0.78, "ε2": 21}, "dip_in_reflectance": {"wavelength_nm": 400, "reflectance_percent": 42}, "interband_ε2": {"0.5 eV": 48, "0.75 eV": 38, "1 eV": 31, "1.25 eV": 31, "1.5 eV": 24, "2 eV": 21, "3 eV": 9.4, "5 eV": 5.4}, "plasmonic_quality_−ε1/ε2_at_633_nm": 0.04, "colour_CIELAB": {"L*": 79, "a*": -1, "b*": 4, "C*": 5}, "sunlight_absorbed_by_an_opaque_piece_percent": 43, "daylight_through_a_10_nm_film_percent": 25, "width_of_hyperbolic_range_eV": 0.0, "absorption_of_a_small_sphere_in_water_um2_per_um3": {"400 to 700 nm": 19, "700 to 1350 nm": 5.5}, "mean_interband_ε2_from_800_to_2500_nm": 33}, "structure": {"cell": {"a": 7.732, "c": 4.404}, "sites": [["La", "3f", 0.4072, 0, 0], ["Pd", "1a", 0, 0, 0], ["Ag", "2d", "1/3", "2/3", 0.5], ["In", "3g", 0.7619, 0, 0.5]], "relaxed_in": "r²SCAN", "starting_structure": "a calculated one from the Open Quantum Materials Database"}, "ground_state": {"method": "r²SCAN", "program": "dft", "energy_above_hull_meV_per_atom": 29, "magnetic_order": "none"}, "notes_on_the_results": {"notes": ["The free electrons' plasma energy is 2.93 eV (2.5 across c and 3.6 along c). The plasmon is given for light polarised along c, where the crystal conducts best. That polarisation's ε₁ first rises through zero at 1.00 eV, but with an ε₂ of 18 that is too damped to count as a plasmon. The lowest zero that is sharp, or has little loss, is the plasmon at 11.50 eV.", "For light polarised along c, the ε₂ of the transitions between bands is already over 1 at 0.3 eV, the lowest energy that is looked at, so no onset is given. A clear window, in which it stays under 1 just above the plasmon, is looked for only where the plasmon lies under 5 eV.", "At 633 nm, by axis, ε is 0.55 + 25i across c and −3.4 + 14i along c. Depending on the polarisation, it reflects 57% across c and 53% along c, a contrast of 4 points.", "The absorption of a small sphere of it in water has no strong, clear peak between 0.5 and 5 eV, but rises to 91 μm² per μm³ by 5 eV. The sphere's plasmon needs ε₁ near −3.5 and a small ε₂.", "From 2.94 eV to 3.89 eV, ε₁ is negative for one polarisation and positive for another, and that is the widest of several such stretches. But to count as hyperbolic it has to be larger in size than ε₂ in both, and no such range is 0.05 eV wide. Within that stretch it comes nearest at 3.34 eV, where ε is −1.7 + 12i across c and 1.5 + 11i along c."]}, "run_times": {"this_property": ["r²SCAN single point with independent-particle optics (9 atoms, 360 k-points, 171 bands, k·p interpolation between the k-points): 2.0 min on 4 vCPUs (AMD EPYC)."]}}